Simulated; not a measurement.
{"subject": "AlSb with Si on 3.12% of the Sb sites (5.4×10²⁰ cm⁻³)", "series": ["Dopants on 3.12% of the Sb sites of AlSb (5.4×10²⁰ cm⁻³)", "Si on Sb in AlSb"], "host": {"name": "AlSb", "space_group": "F-43m", "conventional_vectors_ang": {"a": [6.158, 0.0, 0.0], "b": [0.0, 0.0, 6.158], "c": [0.0, -6.158, 0.0]}, "about": "Its lattice was relaxed beforehand in our DFT code, with r²SCAN+rVV10.", "conduction_edge_at": "0.88 of the way from Γ to X", "valence_edge_at": "Γ"}, "cell": {"about": "One neutral dopant in a periodic cell with the undoped lattice, so the dopants form an ordered array, all of them substitutional, with no pairs, clusters or compensating defects. It doesn't show whether so much can be dissolved, or how much of it would be active in a real sample. In particular, one neutral dopant can't form a negative DX centre by taking another's electron.", "formula": "Al32Sb31Si", "nearest_dopants_apart_ang": 12.3, "vectors_ang": [[12.316, 0.0, 0.0], [0.0, 12.316, 0.0], [0.0, 0.0, 12.316]]}, "structure": {"method": "r²SCAN in VASP 6.6.1 (our patched build), on a k-mesh of 3×3×3, through Γ, with our own optimiser. PBEsol first relaxed 6 starts with no symmetry in a cell of 64 atoms: the dopant on its site, with its neighbours moved out or in, with a bond broken in either of two ways, and shaken. r²SCAN then relaxed the lowest few there, each with the symmetry that it nearly had, and the best once more with no symmetry and a bond stretched. A form with less symmetry is taken only if it's lower by about 0.03 eV. In r²SCAN, a dopant whose valence differs from the replaced atom's began with a moment, and unless one is given lost it, or was lower without it. A hybrid's own relaxation, which wasn't run, might trap a carrier that this leaves free.", "site": "Sb site, beside 4 Al", "point_group": "-43m", "keeps_the_site's_symmetry": true, "dopant's_move_ang": 0.0, "bonds_ang": ["Al 2.455", "Al 2.455", "Al 2.455", "Al 2.455"], "the_replaced_atom's_bonds_ang": ["Al 2.667", "Al 2.667", "Al 2.667", "Al 2.667"], "atoms_near_the_dopant_ang": ["Si 0.000 0.000 0.000", "Al -1.417 1.417 1.417", "Al -1.417 -1.418 -1.418", "Al 1.417 1.417 -1.418", "Al 1.417 -1.418 1.417"]}, "lattice_strain": {"method": "r²SCAN in VASP 6.6.1 (our patched build): the doped cell's stress, less the undoped cell's and corrected for the plane waves' cutoff and the forces left on its atoms, over the host's stiffness. This is the strain that would free the cell, to first order, averaged over the dopant's orientations. It includes the free carriers' own effect. The bands below are at the undoped lattice, and the gap's further change is the undoped host's under this strain, in r²SCAN.", "known_error": "Against measured lattices, for 17 dopants in Si, Ge, diamond, GaAs, GaSb and two oxides, the median error in the strain over the dopants' density was 0.25 Å³, or 9%, with every sign right, which passed our check. In those oxides, Nb's in SrTiO₃ was 1% too large, and Sn's in In₂O₃ 37% too small. It has no layered host.", "mean_linear_strain_percent": -0.251, "linear_strain_over_the_dopants'_density_ang3": -4.68, "gap's_further_change_eV": -0.01}, "bands": {"method": "Each method is a self-consistent run in VASP 6.6.1 (our patched build) on the structure above, with a Gaussian smearing of 0.08 eV and no spin–orbit coupling. Our own script unfolds its orbitals by projecting them on the host's Bloch states. A doped cell's band edge is where most of the weight of the host's edge state has gone, so the dopant's own states may lie in the gap beyond it. Where the dopant splits degenerate states, an edge or valley is the mean of those that fold onto one k-point of the cell. Changes are from the same cell with no dopant, and an edge's own shift is against the mean potential at the cores of the host's atoms beyond the dopant's neighbours. A share on an atom is that of the weight within all the atoms' spheres. Carriers count as free where over half of their orbital (or 35%, if that gives a whole number of them) lies on the host's few states nearest the edge, or nearly all on its nearest dozen, and the edge itself holds some. Two filled orbitals that share one such state evenly count as one. The plane waves reach 330 eV, with the PAW files Al_GW, Sb_GW and Si_GW. The undoped host's Fermi surface for that many carriers comes from fine k-meshes of its primitive cell, in the same method, at 0 K, and gives the rigid bands' values. The unfolded band's shift and slope at 4 pairs of k-points then give the values with the dopant, and those with the same carriers in a uniform background in its place. Those points lie away from the array's Bragg planes, on HSE06's surface for the nearest of 0.5, 1, 2 or 3 carriers in the cell. An ordered array also slows an orbital just by mixing in the host's states that it folds nearby, as a random alloy wouldn't. So the slope is divided by that which the same mixture of up to 14 of the nearest would have in the rigid bands. The Fermi level and the edges keep the array's repulsion between those states, except among nearly level ones, whose mean is taken. The optical mass is ne²/ε₀ωp², with ωp unscreened, so a measured plasma edge lies lower by about √ε∞. It has no enhancement by phonons. None of these functionals has the carriers' dynamical screening, which narrows a real doped crystal's gap, and only the hybrid has part of their exchange. The array folds host states near the valence edge onto each other, and the dopant's self-consistent potential mixes them. The scattering potential is the root-mean-square matrix element between those that first become nearly level, about 0.21 eV from the edge and 0.51 Å⁻¹ apart, times the cell's volume. Where a second band is nearly level at the same wavevector, the mean includes the element with it too, which may be zero by symmetry. In the Born approximation the rate of scattering between them goes as its square. It isn't a mobility, and says nothing of scattering between other states. It's left out where the dopant mixes them strongly with further levels.", "known_error": "The masses missed our check against measured plasma energies: for 10 pairs of host and dopant, HSE06's median error was 32%, and the meta-GGAs' 19 to 34%. In HSE06, Mo in In₂O₃ got no mass, and counts as a miss. P in Ge was within 1%, Sn in In₂O₃ about 10% too light, C in GaAs 45% too heavy, and Nb in SrTiO₃ 65% too light. Two labs' masses for Al in ZnO themselves differ by a factor of 1.8. The rise of the absorption edge, or of the Fermi level over the valence edge, missed our check: for 10 donors in oxides and GaN, HSE06's was always above the measured one, by a median of 0.24 eV, or 82%, and the meta-GGAs' by 0.23 to 0.29 eV. It had the right order in 39 of the 41 pairs of one lab's samples that differ by over 0.05 eV. The gap's narrowing by carriers missed our check: for Si in β-Ga₂O₃ and Zn in GaAs, HSE06 gave only about 12% of that inferred from measurements, and the meta-GGAs about 5%. In our tests on F in ZnO and Al in Si, a cutoff of 620 eV with finer grids moved the meta-GGAs' change of gap, Fermi level and mass by at most 1%. For Al in 54 atoms of Si, a finer k-mesh moved HSE06's by 3%, 1% and under 1%. The array's shape matters. For 147 dopants in two shapes of cell, scaled to one concentration, r²SCAN's change of gap differed by a median of 0.012 eV (28% of it), and for one in ten by over 0.04 eV, or more than its own size. Between two shapes of cell, for 120 donors and acceptors in r²SCAN, the dopant's effect on the Fermi level differed by a median of 0.006 eV (2% of its depth), and for one in ten by over 0.04 eV (9%). Its effect on the mass differed by under 4% of the mass for nine in ten.", "HSE06, a screened hybrid": {"k_mesh": "2×2×2, shifted off Γ", "spin": "It was run without spin.", "outcome": "Each dopant gives 1 free hole to the host's valence band, or 5.4×10²⁰ cm⁻³.", "undoped_gap_eV": 1.739, "gap_change_eV": -0.044, "conduction_edge": {"shift_eV": 0.04, "weight_kept_percent": 100, "on_the_dopant_percent": 0.6}, "valence_edge": {"shift_eV": 0.083, "weight_kept_percent": 99, "on_the_dopant_percent": 2.0}, "next_valleys": [{"band": "conduction", "at": "L", "from_the_edge_when_undoped_eV": 0.191, "change_eV": 0.0}, {"band": "conduction", "at": "Γ", "from_the_edge_when_undoped_eV": 0.527, "change_eV": -0.003}], "free_holes": {"with_the_dopant": {"fermi_level_below_the_valence_edge_eV": 0.177, "fermi_level_below_the_conduction_edge_eV": 1.872, "optical_mass_in_electron_masses": 0.405, "unscreened_plasma_energy_eV": 1.35}, "undoped_in_a_uniform_background": {"gap_change_eV": 0.001, "fermi_level_below_the_valence_edge_eV": 0.18, "optical_mass_in_electron_masses": 0.403, "unscreened_plasma_energy_eV": 1.35}, "undoped_with_rigid_bands": {"fermi_level_below_the_valence_edge_eV": 0.177, "optical_mass_in_electron_masses": 0.405, "unscreened_plasma_energy_eV": 1.35, "states_at_the_fermi_level_per_eV_cm3": 4.6e+21}}, "band_at_the_fermi_surface": {"slope_over_the_undoped_band's": 1.0, "at_each_pair_of_k_points": [1.0, 1.0, 1.0, 1.0], "with_only_the_seven_nearest_put_down_to_the_array": 1.0, "with_the_array's_own_slowing": 0.99, "weight_kept_percent": 99, "on_the_dopant_percent": 2.2, "mostly_in_its_shell": "p", "on_the_replaced_atom_when_undoped_percent": 2.7}, "scattering_potential_for_holes_eV_ang3": 30.0}, "r²SCAN, a meta-GGA": {"k_mesh": "6×6×6, shifted off Γ", "spin": "It was run without spin.", "outcome": "Each dopant gives 1 free hole to the host's valence band, or 5.4×10²⁰ cm⁻³.", "undoped_gap_eV": 1.469, "gap_change_eV": -0.026, "conduction_edge": {"shift_eV": 0.04, "weight_kept_percent": 100, "on_the_dopant_percent": 0.6}, "valence_edge": {"shift_eV": 0.066, "weight_kept_percent": 99, "on_the_dopant_percent": 2.1}, "next_valleys": [{"band": "conduction", "at": "L", "from_the_edge_when_undoped_eV": 0.229, "change_eV": 0.0}, {"band": "conduction", "at": "Γ", "from_the_edge_when_undoped_eV": 0.626, "change_eV": -0.004}], "free_holes": {"with_the_dopant": {"fermi_level_below_the_valence_edge_eV": 0.171, "fermi_level_below_the_conduction_edge_eV": 1.613, "optical_mass_in_electron_masses": 0.412, "unscreened_plasma_energy_eV": 1.34}, "undoped_in_a_uniform_background": {"gap_change_eV": 0.017, "fermi_level_below_the_valence_edge_eV": 0.174, "optical_mass_in_electron_masses": 0.41, "unscreened_plasma_energy_eV": 1.34}, "undoped_with_rigid_bands": {"fermi_level_below_the_valence_edge_eV": 0.174, "optical_mass_in_electron_masses": 0.409, "unscreened_plasma_energy_eV": 1.34, "states_at_the_fermi_level_per_eV_cm3": 4.7e+21}, "rigid_bands'_change_with_spin_orbit_coupling": {"fermi_level's_depth_eV": 0.132, "optical_mass_percent": 24}}, "band_at_the_fermi_surface": {"slope_over_the_undoped_band's": 0.99, "at_each_pair_of_k_points": [0.99, 0.99, 0.99, 0.99], "with_only_the_seven_nearest_put_down_to_the_array": 0.99, "with_the_array's_own_slowing": 0.98, "weight_kept_percent": 99, "on_the_dopant_percent": 2.4, "mostly_in_its_shell": "p", "on_the_replaced_atom_when_undoped_percent": 2.7}, "scattering_potential_for_holes_eV_ang3": 30.0}, "TASK, a meta-GGA made for band gaps": {"k_mesh": "6×6×6, shifted off Γ", "spin": "It was run without spin.", "outcome": "Each dopant gives 1 free hole to the host's valence band, or 5.4×10²⁰ cm⁻³.", "undoped_gap_eV": 2.083, "gap_change_eV": -0.038, "conduction_edge": {"shift_eV": 0.038, "weight_kept_percent": 99, "on_the_dopant_percent": 0.7}, "valence_edge": {"shift_eV": 0.076, "weight_kept_percent": 99, "on_the_dopant_percent": 2.3}, "next_valleys": [{"band": "conduction", "at": "L", "from_the_edge_when_undoped_eV": 0.373, "change_eV": 0.003}, {"band": "conduction", "at": "Γ", "from_the_edge_when_undoped_eV": 0.956, "change_eV": 0.004}], "free_holes": {"with_the_dopant": {"fermi_level_below_the_valence_edge_eV": 0.177, "fermi_level_below_the_conduction_edge_eV": 2.222, "optical_mass_in_electron_masses": 0.404, "unscreened_plasma_energy_eV": 1.35}, "undoped_in_a_uniform_background": {"gap_change_eV": 0.019, "fermi_level_below_the_valence_edge_eV": 0.181, "optical_mass_in_electron_masses": 0.402, "unscreened_plasma_energy_eV": 1.35}, "undoped_with_rigid_bands": {"fermi_level_below_the_valence_edge_eV": 0.181, "optical_mass_in_electron_masses": 0.401, "unscreened_plasma_energy_eV": 1.36, "states_at_the_fermi_level_per_eV_cm3": 4.5e+21}}, "band_at_the_fermi_surface": {"slope_over_the_undoped_band's": 0.99, "at_each_pair_of_k_points": [0.99, 0.99, 0.99, 0.99], "with_only_the_seven_nearest_put_down_to_the_array": 0.99, "with_the_array's_own_slowing": 0.98, "weight_kept_percent": 98, "on_the_dopant_percent": 2.6, "mostly_in_its_shell": "p", "on_the_replaced_atom_when_undoped_percent": 2.7}, "scattering_potential_for_holes_eV_ang3": 34.0}, "LAK, a meta-GGA made for gaps and bonding": {"k_mesh": "6×6×6, shifted off Γ", "spin": "It was run without spin.", "outcome": "Each dopant gives 1 free hole to the host's valence band, or 5.4×10²⁰ cm⁻³.", "undoped_gap_eV": 1.645, "gap_change_eV": -0.024, "conduction_edge": {"shift_eV": 0.043, "weight_kept_percent": 100, "on_the_dopant_percent": 0.6}, "valence_edge": {"shift_eV": 0.067, "weight_kept_percent": 99, "on_the_dopant_percent": 2.1}, "next_valleys": [{"band": "conduction", "at": "L", "from_the_edge_when_undoped_eV": 0.216, "change_eV": -0.002}, {"band": "conduction", "at": "Γ", "from_the_edge_when_undoped_eV": 0.706, "change_eV": -0.009}], "free_holes": {"with_the_dopant": {"fermi_level_below_the_valence_edge_eV": 0.177, "fermi_level_below_the_conduction_edge_eV": 1.798, "optical_mass_in_electron_masses": 0.416, "unscreened_plasma_energy_eV": 1.33}, "undoped_in_a_uniform_background": {"gap_change_eV": 0.014, "fermi_level_below_the_valence_edge_eV": 0.18, "optical_mass_in_electron_masses": 0.414, "unscreened_plasma_energy_eV": 1.34}, "undoped_with_rigid_bands": {"fermi_level_below_the_valence_edge_eV": 0.18, "optical_mass_in_electron_masses": 0.412, "unscreened_plasma_energy_eV": 1.34, "states_at_the_fermi_level_per_eV_cm3": 4.5e+21}}, "band_at_the_fermi_surface": {"slope_over_the_undoped_band's": 0.99, "at_each_pair_of_k_points": [0.99, 0.99, 0.99, 0.99], "with_only_the_seven_nearest_put_down_to_the_array": 0.99, "with_the_array's_own_slowing": 0.99, "weight_kept_percent": 99, "on_the_dopant_percent": 2.3, "mostly_in_its_shell": "p", "on_the_replaced_atom_when_undoped_percent": 2.7}, "scattering_potential_for_holes_eV_ang3": 29.0}, "agreement": "The methods agree on the number of free carriers. At the undoped lattice the gap narrows in HSE06, r²SCAN, TASK and LAK. Against the rigid bands', the optical mass changes by no more than 8% in HSE06, r²SCAN, TASK and LAK."}, "run_times": ["PBEsol relaxation of a doped cell in VASP, 6 runs (64 atoms): 178 to 543 s each on 8 vCPUs (AMD EPYC).", "r²SCAN relaxation of a doped cell in VASP (64 atoms): 450 s on 16 vCPUs (Intel Xeon).", "r²SCAN relaxation of a doped cell in VASP (64 atoms): 1,303 s on 32 vCPUs (AMD EPYC).", "r²SCAN bands of the doped cell in VASP (64 atoms): 480 s on 32 vCPUs (AMD EPYC).", "r²SCAN stress of the doped cell in VASP (64 atoms): 1,149 s on 16 vCPUs (AMD EPYC).", "r²SCAN stress of the undoped cell in VASP (64 atoms): 576 s on 16 vCPUs (AMD EPYC).", "r²SCAN bands of the undoped cell in VASP (64 atoms): 570 s on 32 vCPUs (Intel Xeon).", "r²SCAN bands of the undoped cell with carriers in a uniform background in VASP (64 atoms): 551 s on 32 vCPUs (AMD EPYC).", "TASK bands of the doped cell in VASP (64 atoms): 646 s on 32 vCPUs (AMD EPYC).", "TASK bands of the undoped cell in VASP (64 atoms): 343 s on 32 vCPUs (AMD EPYC).", "TASK bands of the undoped cell with carriers in a uniform background in VASP (64 atoms): 749 s on 32 vCPUs (AMD EPYC).", "LAK bands of the doped cell in VASP (64 atoms): 436 s on 32 vCPUs (AMD EPYC).", "LAK bands of the undoped cell in VASP (64 atoms): 735 s on 32 vCPUs (AMD EPYC).", "LAK bands of the undoped cell with carriers in a uniform background in VASP (64 atoms): 680 s on 32 vCPUs (Intel Xeon).", "HSE06 bands of the doped cell in VASP (64 atoms): 2,326 s on 32 vCPUs (AMD EPYC).", "HSE06 bands of the undoped cell in VASP (64 atoms): 1,796 s on 32 vCPUs (AMD EPYC).", "HSE06 bands of the undoped cell with carriers in a uniform background in VASP (64 atoms): 1,569 s on 32 vCPUs (Intel Xeon)."]}